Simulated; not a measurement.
{"series": "the step the O vacancy + H₂ → 2 H on its cations, at the O vacancy of β-Ga₂O₃ in a stack of amorphous Al₂O₃ on β-Ga₂O₃(-201), by its depth at interface 1, β-Ga₂O₃(-201) under amorphous Al₂O₃", "what_changes": "its depth, and with it the local bonds and strain, which differ from site to site", "about": "These values are gathered from the members' own records, and the series may have further members that aren't given here. A pair of members is compared in the methods that have both. The methods disagree on it if two put it in opposite orders, each by more than any stated margin, and it's otherwise too close to tell if one is within that margin. Signs are counted likewise. A percentage is null where the mean size is within the margin. Agreement between methods doesn't show that they're right.", "quantities": [{"quantity": "the barrier from the start, in eV", "methods_and_checks": ["Plane-wave PAW DFT, with waves that fade out about a cutoff of 510 eV and end at 561, the one k-point (¼, ¼, ¼) and 0.01 eV of Gaussian smearing. A learned potential proposed each route, and r²SCAN and HSE06 each relaxed its ends and its elastic band, unless a member's note says otherwise. The other hybrids are single points on HSE06's path, and the other functionals on r²SCAN's. Each member has its own lowest route, so the partner atoms can differ, as well as what the series changes. A route has a start and an end. Each is this route's own local minimum, with the reactants or the products side by side, and their lowest form can lie well under it. A site alone was relaxed once from the clean stack's structure, with no search for lower forms. Against 10 measured activation energies of H₂'s reaction with dangling bonds and of the H's loss, with zero-point terms, HSE06 was 0.35 eV off on average (16% of their size). That missed our marks, but beat predicting no change between like cases. The others' mean misses were: HISS 0.36 eV (17%), r²SCAN 0.39 eV (18%). At the Si and Ge of a channel, its barriers counted from H₂ in the gas were on average 0.33 eV too low (21%), and its energies to free an H atom 0.48 eV too high (18%). Some of the measured barriers count from H₂ dissolved in the oxide, which could move that first error by 0.1 eV (6%) either way. Those are all in Si, SiGe, SiC or SiO₂, and no other material's, passivant's or step's energy was checked. On amorphous Al₂O₃ on β-Ga₂O₃(-201): The Al₂O₃ has partly ordered, following the crystal, with its O in five planes, so it is no true glass, though its band edges are taken as the glass's."], "members": [{"member": "at a depth of 1.1 Å (O145, which was bonded to three Ga)", "HSE06": 0.25, "HISS": 0.23, "r²SCAN": 0.24, "r²SCAN+rVV10": 0.24, "RPBE": 0.27}, {"member": "at a depth of 6.0 Å (O65, which was bonded to four Ga)", "note": "In HSE06 the start's H₂ is stretched, so it is bound to the site and not free. In HSE06 the start lies under 0.03 eV below the top, and so is hardly a minimum. The two paths differ in whether Ga42–H272 changes, so some of the functionals' spread may come from that.", "HSE06": 0.01, "HISS": 0.02}], "agreement": {"margin": 0.05, "all methods": {"on_each_member's_sign": {"agree": 1, "disagree": 0, "too_close_to_tell": 1}, "on_each_pair's_order": {"agree": 1, "disagree": 0}}, "HISS against HSE06": {"on_each_member's_sign": {"agree": 1, "disagree": 0, "too_close_to_tell": 1}, "on_each_pair's_order": {"agree": 1, "disagree": 0}, "mean_difference": -0.005, "mean_absolute_difference_as_percent_of_the_mean_size": 11.5, "mean_absolute_difference_in_changes_between_members_as_percent_of_their_mean_size": 12.5}}}, {"quantity": "the reverse barrier, in eV", "methods_and_checks": ["Plane-wave PAW DFT, with waves that fade out about a cutoff of 510 eV and end at 561, the one k-point (¼, ¼, ¼) and 0.01 eV of Gaussian smearing. A learned potential proposed each route, and r²SCAN and HSE06 each relaxed its ends and its elastic band, unless a member's note says otherwise. The other hybrids are single points on HSE06's path, and the other functionals on r²SCAN's. Each member has its own lowest route, so the partner atoms can differ, as well as what the series changes. A route has a start and an end. Each is this route's own local minimum, with the reactants or the products side by side, and their lowest form can lie well under it. A site alone was relaxed once from the clean stack's structure, with no search for lower forms. Against 10 measured activation energies of H₂'s reaction with dangling bonds and of the H's loss, with zero-point terms, HSE06 was 0.35 eV off on average (16% of their size). That missed our marks, but beat predicting no change between like cases. The others' mean misses were: HISS 0.36 eV (17%), r²SCAN 0.39 eV (18%). At the Si and Ge of a channel, its barriers counted from H₂ in the gas were on average 0.33 eV too low (21%), and its energies to free an H atom 0.48 eV too high (18%). Some of the measured barriers count from H₂ dissolved in the oxide, which could move that first error by 0.1 eV (6%) either way. Those are all in Si, SiGe, SiC or SiO₂, and no other material's, passivant's or step's energy was checked. On amorphous Al₂O₃ on β-Ga₂O₃(-201): The Al₂O₃ has partly ordered, following the crystal, with its O in five planes, so it is no true glass, though its band edges are taken as the glass's."], "members": [{"member": "at a depth of 1.1 Å (O145, which was bonded to three Ga)", "HSE06": 1.25, "HISS": 1.43, "r²SCAN": 1.31, "r²SCAN+rVV10": 1.3, "RPBE": 0.98}, {"member": "at a depth of 6.0 Å (O65, which was bonded to four Ga)", "note": "In HSE06 the start's H₂ is stretched, so it is bound to the site and not free. In HSE06 the start lies under 0.03 eV below the top, and so is hardly a minimum. The two paths differ in whether Ga42–H272 changes, so some of the functionals' spread may come from that.", "HSE06": 1.84, "HISS": 2.13, "r²SCAN": 1.98, "r²SCAN+rVV10": 1.94, "RPBE": 1.54}], "agreement": {"margin": 0.05, "all methods": {"on_each_member's_sign": {"agree": 2, "disagree": 0}, "on_each_pair's_order": {"agree": 1, "disagree": 0}}, "HISS against HSE06": {"on_each_member's_sign": {"agree": 2, "disagree": 0}, "on_each_pair's_order": {"agree": 1, "disagree": 0}, "mean_difference": 0.235, "mean_absolute_difference_as_percent_of_the_mean_size": 15.2, "mean_absolute_difference_in_changes_between_members_as_percent_of_their_mean_size": 18.6}, "r²SCAN against HSE06": {"on_each_member's_sign": {"agree": 2, "disagree": 0}, "on_each_pair's_order": {"agree": 1, "disagree": 0}, "mean_difference": 0.1, "mean_absolute_difference_as_percent_of_the_mean_size": 6.5, "mean_absolute_difference_in_changes_between_members_as_percent_of_their_mean_size": 13.6}, "r²SCAN+rVV10 against HSE06": {"on_each_member's_sign": {"agree": 2, "disagree": 0}, "on_each_pair's_order": {"agree": 1, "disagree": 0}, "mean_difference": 0.075, "mean_absolute_difference_as_percent_of_the_mean_size": 4.9, "mean_absolute_difference_in_changes_between_members_as_percent_of_their_mean_size": 8.5}, "RPBE against HSE06": {"on_each_member's_sign": {"agree": 2, "disagree": 0}, "on_each_pair's_order": {"agree": 1, "disagree": 0}, "mean_difference": -0.285, "mean_absolute_difference_as_percent_of_the_mean_size": 18.4, "mean_absolute_difference_in_changes_between_members_as_percent_of_their_mean_size": 5.1}}}, {"quantity": "the reaction energy, in eV", "methods_and_checks": ["Plane-wave PAW DFT, with waves that fade out about a cutoff of 510 eV and end at 561, the one k-point (¼, ¼, ¼) and 0.01 eV of Gaussian smearing. A learned potential proposed each route, and r²SCAN and HSE06 each relaxed its ends and its elastic band, unless a member's note says otherwise. The other hybrids are single points on HSE06's path, and the other functionals on r²SCAN's. Each member has its own lowest route, so the partner atoms can differ, as well as what the series changes. A route has a start and an end. Each is this route's own local minimum, with the reactants or the products side by side, and their lowest form can lie well under it. A site alone was relaxed once from the clean stack's structure, with no search for lower forms. Against 10 measured activation energies of H₂'s reaction with dangling bonds and of the H's loss, with zero-point terms, HSE06 was 0.35 eV off on average (16% of their size). That missed our marks, but beat predicting no change between like cases. The others' mean misses were: HISS 0.36 eV (17%), r²SCAN 0.39 eV (18%). At the Si and Ge of a channel, its barriers counted from H₂ in the gas were on average 0.33 eV too low (21%), and its energies to free an H atom 0.48 eV too high (18%). Some of the measured barriers count from H₂ dissolved in the oxide, which could move that first error by 0.1 eV (6%) either way. Those are all in Si, SiGe, SiC or SiO₂, and no other material's, passivant's or step's energy was checked. On amorphous Al₂O₃ on β-Ga₂O₃(-201): The Al₂O₃ has partly ordered, following the crystal, with its O in five planes, so it is no true glass, though its band edges are taken as the glass's."], "members": [{"member": "at a depth of 1.1 Å (O145, which was bonded to three Ga)", "HSE06": -1.0, "HISS": -1.2, "r²SCAN": -1.08, "r²SCAN+rVV10": -1.06, "RPBE": -0.71}, {"member": "at a depth of 6.0 Å (O65, which was bonded to four Ga)", "note": "In HSE06 the start's H₂ is stretched, so it is bound to the site and not free. In HSE06 the start lies under 0.03 eV below the top, and so is hardly a minimum. The two paths differ in whether Ga42–H272 changes, so some of the functionals' spread may come from that.", "HSE06": -1.82, "HISS": -2.11}], "agreement": {"margin": 0.05, "all methods": {"on_each_member's_sign": {"agree": 2, "disagree": 0}, "on_each_pair's_order": {"agree": 1, "disagree": 0}}, "HISS against HSE06": {"on_each_member's_sign": {"agree": 2, "disagree": 0}, "on_each_pair's_order": {"agree": 1, "disagree": 0}, "mean_difference": -0.245, "mean_absolute_difference_as_percent_of_the_mean_size": 17.4, "mean_absolute_difference_in_changes_between_members_as_percent_of_their_mean_size": 11.0}}}, {"quantity": "the top's height over the separated reactants, with the site neutral, any molecule in the gas and any carrier at the band edge of β-Ga₂O₃, in eV", "methods_and_checks": ["Plane-wave PAW DFT, with waves that fade out about a cutoff of 510 eV and end at 561, the one k-point (¼, ¼, ¼) and 0.01 eV of Gaussian smearing. A learned potential proposed each route, and r²SCAN and HSE06 each relaxed its ends and its elastic band, unless a member's note says otherwise. The other hybrids are single points on HSE06's path, and the other functionals on r²SCAN's. Each member has its own lowest route, so the partner atoms can differ, as well as what the series changes. A route has a start and an end. Each is this route's own local minimum, with the reactants or the products side by side, and their lowest form can lie well under it. A site alone was relaxed once from the clean stack's structure, with no search for lower forms. Against 10 measured activation energies of H₂'s reaction with dangling bonds and of the H's loss, with zero-point terms, HSE06 was 0.35 eV off on average (16% of their size). That missed our marks, but beat predicting no change between like cases. The others' mean misses were: HISS 0.36 eV (17%), r²SCAN 0.39 eV (18%). At the Si and Ge of a channel, its barriers counted from H₂ in the gas were on average 0.33 eV too low (21%), and its energies to free an H atom 0.48 eV too high (18%). Some of the measured barriers count from H₂ dissolved in the oxide, which could move that first error by 0.1 eV (6%) either way. Those are all in Si, SiGe, SiC or SiO₂, and no other material's, passivant's or step's energy was checked. On amorphous Al₂O₃ on β-Ga₂O₃(-201): The Al₂O₃ has partly ordered, following the crystal, with its O in five planes, so it is no true glass, though its band edges are taken as the glass's."], "members": [{"member": "at a depth of 1.1 Å (O145, which was bonded to three Ga)", "HSE06": 2.71, "HISS": 2.68, "r²SCAN": 2.67, "r²SCAN+rVV10": 2.57, "RPBE": 3.17}, {"member": "at a depth of 6.0 Å (O65, which was bonded to four Ga)", "note": "In HSE06 the start's H₂ is stretched, so it is bound to the site and not free. In HSE06 the start lies under 0.03 eV below the top, and so is hardly a minimum. The two paths differ in whether Ga42–H272 changes, so some of the functionals' spread may come from that.", "HSE06": 2.74, "HISS": 2.78, "r²SCAN": 2.82, "r²SCAN+rVV10": 2.71, "RPBE": 3.2}], "agreement": {"margin": 0.05, "all methods": {"on_each_member's_sign": {"agree": 2, "disagree": 0}, "on_each_pair's_order": {"agree": 0, "disagree": 0, "too_close_to_tell": 1}}, "HISS against HSE06": {"on_each_member's_sign": {"agree": 2, "disagree": 0}, "on_each_pair's_order": {"agree": 0, "disagree": 0, "too_close_to_tell": 1}, "mean_difference": 0.005, "mean_absolute_difference_as_percent_of_the_mean_size": 1.3, "mean_absolute_difference_in_changes_between_members_as_percent_of_their_mean_size": null}, "r²SCAN against HSE06": {"on_each_member's_sign": {"agree": 2, "disagree": 0}, "on_each_pair's_order": {"agree": 0, "disagree": 0, "too_close_to_tell": 1}, "mean_difference": 0.02, "mean_absolute_difference_as_percent_of_the_mean_size": 2.2, "mean_absolute_difference_in_changes_between_members_as_percent_of_their_mean_size": null}, "r²SCAN+rVV10 against HSE06": {"on_each_member's_sign": {"agree": 2, "disagree": 0}, "on_each_pair's_order": {"agree": 0, "disagree": 0, "too_close_to_tell": 1}, "mean_difference": -0.085, "mean_absolute_difference_as_percent_of_the_mean_size": 3.1, "mean_absolute_difference_in_changes_between_members_as_percent_of_their_mean_size": null}, "RPBE against HSE06": {"on_each_member's_sign": {"agree": 2, "disagree": 0}, "on_each_pair's_order": {"agree": 0, "disagree": 0, "too_close_to_tell": 1}, "mean_difference": 0.46, "mean_absolute_difference_as_percent_of_the_mean_size": 16.9, "mean_absolute_difference_in_changes_between_members_as_percent_of_their_mean_size": null}}}]}